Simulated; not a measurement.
{"formula": "NiRh6Ir2", "space_group": "P-1", "property": "relaxed structure and formation energy", "method": {"name": "r²SCAN", "program": "dft", "known_error": "On magnetic metals in our tests, it missed measured formation enthalpies by 0.08 eV per atom and volumes by 2% on average. Its competing phases and elements may have used any of our builds. Put on one zero, their energies agreed within 0.13 meV per atom in nine of ten, but about one magnetic run in fifty ended in another state."}, "notes": ["A learned potential took the relaxation's first steps, and DFT finished it. No distortion of lower symmetry was looked for, except any that an order of spins or orbitals brings, so the crystal may be unstable against one.", "The values with spin–orbit coupling rest on a further run, with no atom moved and the spins started along c. All the others leave it out.", "The hull is built from a list of measured and predicted phases of these elements, in the same method. Most of those were relaxed by a learned potential and then loosely by DFT, which in a few left the potential's cell as it was.", "In our tests the cohesive energies of 22 transition metals missed by 0.4 eV per atom on average, and a compound carries its elements' errors in proportion.", "The states at the Fermi level are averaged over about 0.1 eV.", "A label such as Rh1 counts that element's sites, in the structure's order.", "The formation energy is relative to ferromagnetic fcc Ni, fcc Rh and fcc Ir.", "Our list of phases has no other structure of this formula, so none was compared.", "r²SCAN can give a metal moments that are too large, or that the real one lacks, and can choose the wrong order."], "caution": "Some of these results are doubtful; see the notes after them.", "structure": {"cell": {"a": 4.646, "b": 4.653, "c": 6.709, "alpha": 96.59, "beta": 96.65, "gamma": 119.94}, "sites": [["Ni", "1a", 0, 0, 0], ["Rh", "2i", 0.1117, 0.4395, 0.3296], ["Rh", "2i", 0.2197, 0.2184, 0.6708], ["Rh", "2i", 0.3356, 0.6724, 0.9984], ["Ir", "2i", 0.4374, 0.1069, 0.3301]], "relaxed_in": "r²SCAN", "before_relaxation": {"source": "a calculated one from the Alexandria database", "space_group": "P-1", "cell": {"a": 4.687, "b": 4.695, "c": 6.794, "alpha": 96.53, "beta": 96.63, "gamma": 119.94}, "sites": [["Ni", "1a", 0, 0, 0], ["Rh", "2i", 0.1125, 0.4398, 0.3307], ["Rh", "2i", 0.2213, 0.2188, 0.6703], ["Rh", "2i", 0.3353, 0.672, 0.9983], ["Ir", "2i", 0.4366, 0.1062, 0.3308]]}}, "values": {"formation_energy_eV_per_atom": 0.035, "energy_above_hull_meV_per_atom": 54, "cohesive_energy_eV_per_atom": 5.69, "band_gap_eV": 0.0, "states_at_fermi_level_per_eV_per_atom": 1.3, "unenhanced_sommerfeld_coefficient_mJ_per_K2_per_mol_of_atoms": 3.07, "density_g_per_cm3": 14.4, "volume_Å3_per_atom": 13.59, "magnetic_order": "ferromagnetic", "kind_of_order_is_decided_in_this_method": false, "net_moment_μB_per_formula_unit": 2.42, "formation_energy_with_spin_orbit_eV_per_atom": 0.027, "band_gap_with_spin_orbit_eV": 0.0, "states_at_fermi_level_with_spin_orbit_per_eV_per_atom": 1.29, "dimensions_of_bonding": 3, "is_polar": false, "nearest_neighbours_Å": {"Ni–Ir": 2.64, "Ni–Rh": 2.64, "Rh–Rh": 2.64}, "neighbours": {"Ni": "10 Rh (4 at 2.64, 4 at 2.67 and 2 at 2.71 Å) and 2 Ir at 2.64 Å [cuboctahedron]", "Rh1": "1 Ni at 2.64 Å, 4 Ir at 2.65 to 2.73 Å and 7 Rh at 2.65 to 2.73 Å [anticuboctahedron]", "Rh2": "1 Ni at 2.64 Å, 4 Ir at 2.64 to 2.72 Å and 7 Rh at 2.65 to 2.71 Å [anticuboctahedron]", "Rh3": "7 Rh at 2.64 to 2.71 Å, 2 Ir at 2.65 Å and 3 Ni (2 at 2.67 and 1 at 2.71 Å) [cuboctahedron]", "Ir": "1 Ni at 2.64 Å, 10 Rh at 2.64 to 2.73 Å and 1 Ir at 2.71 Å [anticuboctahedron]"}, "lowest_mixture_of_other_formulas": [{"formula": "Rh4Ir", "space_group": "I4/m", "share_of_atoms": 0.486, "formation_energy_eV_per_atom": -0.018, "structure_is_from": "Alexandria"}, {"formula": "Rh2Ir", "space_group": "Immm", "share_of_atoms": 0.375, "formation_energy_eV_per_atom": -0.025, "structure_is_from": "Alexandria"}, {"formula": "Ni4Rh", "space_group": "I4/m", "share_of_atoms": 0.139, "formation_energy_eV_per_atom": -0.002, "structure_is_from": "Alexandria"}], "energy_above_that_mixture_meV_per_atom": 54}, "notes_on_the_results": {"notes": ["The magnetic order is undecided, since the lowest states are too close to rank with confidence."]}, "run_times": {"relaxation_and_ground_state": ["The learned potential PET-OMat, first guess at the structure, which DFT may not use (9 atoms): 11 s on 4 vCPUs (AMD EPYC).", "r²SCAN single point (9 atoms, 75 k-points, spin-polarised): 21 s on 4 vCPUs (Intel Xeon).", "r²SCAN single point, 25 runs: from 6 s (9 atoms, 320 k-points, light settings) to 71 s (18 atoms, 440 k-points, spin-polarised) on 16 vCPUs, summing to 8.8 min.", "r²SCAN relaxation, 2 runs (spin-polarised): 26 s (9 atoms, 320 k-points, 5 steps) and 82 s (18 atoms, 440 k-points, 4 steps) on 16 vCPUs (AMD EPYC).", "r²SCAN single point with band energies, 2 runs (9 atoms, 880 k-points, bands at 458 k-points, spin-polarised): 61 to 76 s each on 16 vCPUs.", "r²SCAN single point with density of states (9 atoms, 168 k-points, 1,344-point k-mesh for the density of states, spin-polarised): 29 s on 16 vCPUs (AMD EPYC).", "r²SCAN+SOC single point with density of states (9 atoms, 168 k-points, 1,344-point k-mesh for the density of states): 2.4 min on 16 vCPUs (Intel Xeon).", "Together these used 4.2 vCPU-hours."]}}